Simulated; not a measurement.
{"formula": "KHgBe2F8", "space_group": "C2/m", "property": "refractive index and optical absorption", "method": {"name": "r²SCAN by independent particles, moved to HSE06's gap, without excitons, local fields, phonons or spin–orbit coupling", "program": "dft", "known_error": "We have no test on magnets, and in our tests on 54 other crystals with direct gaps over 1.2 eV, it missed the refractive index measured below the gap by 3% on average."}, "notes": ["The onsets share the error of HSE06's gap. We have no test on such magnets, and in our tests on 44 magnetic insulators of 3d metals HSE06 missed the measured gap by 0.7 eV on average.", "The remaining notes are on the crystal's structure and ground state.", "r²SCAN can choose the wrong magnetic order, or give one to a crystal that really has none."], "caution": "Some of these results are doubtful; see the notes after them.", "structure": {"cell": {"a": 7.833, "b": 5.471, "c": 8.089, "beta": 96.8}, "sites": [["K", "2a", 0, 0, 0], ["Hg", "2c", 0, 0, 0.5], ["Be", "4i", 0.3909, 0, 0.7284], ["F", "4i", 0.265, 0, 0.5508], ["F", "4i", 0.3073, 0, 0.8826], ["F", "8j", 0.0004, 0.2657, 0.2877]], "relaxed_in": "r²SCAN", "starting_structure": "a calculated one from the Alexandria database"}, "values": {"refractive_index_at_long_wavelengths": 1.92, "electronic_permittivity": 3.7, "refractive_index_at_589_nm": 1.13, "refractive_index_at_589_nm_by_polarisation": {"at 16° from c": 0.77, "at 12° from b": 0.94, "at 18° from a": 1.67}, "birefringence_at_long_wavelengths": 0.122, "birefringence_at_589_nm": 0.894, "abbe_number": null, "onset_of_direct_absorption_at_1_per_μm_eV": 1.16, "onset_above_band_gap_eV": 0.04, "onset_of_direct_absorption_at_10_per_μm_eV": 1.42, "direct_absorption_at_589_nm_per_μm": 5.1, "efficiency_of_an_ideal_solar_cell_0.5_μm_thick_by_direct_absorption_percent": 28.9}, "ground_state": {"method": "r²SCAN", "program": "dft", "energy_above_hull_meV_per_atom": 78, "magnetic_order": "antiferromagnetic"}, "notes_on_the_results": {"notes": ["Every transition is moved up by 0.89 eV, which makes the least direct gap 1.16 eV, as in HSE06. The band gap in HSE06 is 1.12 eV, and without phonons nothing is absorbed between the two.", "The transition across r²SCAN's least direct gap is forbidden or nearly so: its Kane energy 2|p|²/m is under 0.01 eV. No transition at that point up to 3.0 eV higher has a mean Kane energy of 1 eV.", "The polarisations' onsets lie close together: their spread, from where one reaches 1 per μm to where all do, is 0.03 eV.", "Up to 8 eV, the mean ε₂, smoothed by 0.1 eV, has 5 peaks, of which the lowest in energy and the most prominent are 6.3 at 1.6 eV, 2.2 at 2.6 eV, 2.7 at 3.3 eV and 0.53 at 5.6 eV.", "Light of 589 nm lies above the direct gap, so the index there is the real part of a complex one, which we haven't tested and which can change fast with the wavelength. The mean index rises by 0.6988 from 656 to 486 nm, for an Abbe number of 0.2, which doesn't count, since the crystal absorbs at or near those wavelengths.", "The mean indices, the absorption, its onsets and the efficiency are from n and k averaged over the three principal polarisations, whose permittivities are the eigenvalues of the complex tensor. The electronic permittivity is the mean of those eigenvalues in the static limit, and so needn't be the mean index squared. At 589 nm the three polarisations have indices of 0.78, 0.93 and 1.67, and coefficients 4πk/λ of 6.3, 7.3 and 1.6 per μm. Where the polarisations differ much, a real film or powder can be far from their mean, depending on its grains' size and orientation.", "Sunlight (AM1.5G) offers 43.8 mA/cm² above the band gap of 1.12 eV, of which a film 500 nm thick on a mirror, with no reflection at its front, absorbs 38.1. With only the radiative loss of a perfect absorber with that gap, a film's efficiency would be 28.9%. That is as uncertain as the absorption near the edge.", "The shift exceeds the gap that it corrects, so the strength of the absorption near the edge is uncertain. Where that absorption is strong, the index is uncertain too, even at long wavelengths. In a magnet one shift for all transitions is crude, and those within an ion's own shell, which colour many such crystals, are missing. If p, d or f levels of Hg form a band edge, spin–orbit coupling mixes them, which can brighten a weak or forbidden transition, though not one that parity forbids.", "The remaining notes are on the crystal's structure and ground state.", "In r²SCAN, a gap as narrow as this crystal's is often half the real one, or less."]}, "run_times": {"this_property": ["HSE06 single point with band energies (24 atoms, 32 k-points, bands at 2 k-points, spin-polarised): 86 s on 16 vCPUs (Intel Xeon).", "r²SCAN single point with independent-particle optics (24 atoms, 288 k-points, 144-point k-mesh for the optics, 163 bands, k·p interpolation between the k-points, spin-polarised): 2.4 min on 16 vCPUs (Intel Xeon).", "r²SCAN single point with independent-particle optics (24 atoms, 288 k-points, 1 k-point for the optics, 28 empty bands, spin-polarised): 1.7 min on 16 vCPUs (Intel Xeon).", "Together these used 88 vCPU-minutes."]}}